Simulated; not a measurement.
{"step": "Ta(CH3)3Cl2* → Ta(CH3)2Cl2* + CH3*", "covered_by": "CH3*, 10 in the cell, or 7.2 a nm²", "face": "Al₃Ta(110)", "about": "Part of a network of reactions for the thermal atomic layer deposition of Al3Ta on itself. The slab was cut from the crystal at rev-vdW-DF2's lattice (a = 3.846, c = 8.550 Å), and is 8.1 Å thick, with its lowest 57% of atoms held and Al outermost. In rev-vdW-DF2 it had the lowest surface energy of 23 endings of 9 low-index faces that aren't polar, each in its smallest cell, at chemical potentials midway between those of the film's equilibria with its two neighbouring solids. In rev-vdW-DF2's tests of this slab with Cl, CO and an adatom, a finer k-mesh than the energies' moved an energy of adsorption by up to 0.01 eV (0.7%), a wider cell (where the site was the same) by 0.01 eV (0.6%), and more held layers by 0.04 eV (2.3%), where the percentages are of those energies' mean size.", "method": "Plane-wave PAW DFT in our DFT code. rev-vdW-DF2 made the structures and vibrations, from starts that learned potentials proposed, and r²SCAN+rVV10, optB88-vdW and RPBE are single points on those structures. optB88-vdW is close kin to rev-vdW-DF2, so their agreement shows little. RPBE has no dispersion, so it binds large fragments too weakly, to the slab and to each other. A star marks what is adsorbed. Energies are electronic, with no zero-point energy unless they say so. PET-MAD ran with D3 dispersion. The slab is Al66Ta18, with its lowest 48 atoms held, in a cell of 1.40 nm² by 30 Å, with a dipole correction. Its k-mesh is 2×2 shifted for structures and 3×3 for energies, which are extrapolated from a Gaussian smearing of 0.2 eV. Each energy had a search for lower electronic states. rev-vdW-DF2's also tested for a magnet, and the other methods have spin only where it found one. In a bond or a structure the slab's atoms are marked (s) and the layer's (l), and z is from the slab's highest atom under the layer alone. Atoms count as bonded within 1.22 times the sum of their covalent radii plus 0.1 Å, and hollows of different stacking aren't told apart. Wavenumbers are with the slab held still, so by the reduced mass the stretch of a bond to one of its atoms is too low, by up to about half where that atom is much the lighter. The layer is held still too, so the stretch of a heavy atom's bond to one of its light atoms can be several times too low. The layer's copies are spectators, and whatever the equation names is added to them. Every structure has that same count, which stay whole on the slab but are arranged anew, and its energy is taken against the layer alone, as its own search arranged it, which needn't be the lowest way. What is added can squeeze the spectators into the rest of a small cell, which can cost more than on a wide face at this coverage. Only a metal atom that is added, bare or in a complex, may bond to spectators, and not if one of its ligands is their like. Any other bond to one counts as another species, and so as another step. Whether such a layer would form, or last at a process's temperature, isn't tested here. Each reactant and product is at its lowest found, in a cell of its own with the whole layer. But Ta(CH3)3Cl2* was sought by landing the free molecule, so a lower form may lie behind a barrier. A path may pass through such a form, and the values still count from the given one.", "the_layer_alone_in_rev-vdW-DF2": {"copies_by_their_bonds": {"C to 1 Al": 9, "C to 1 Al and 1 Ta; H to 1 Ta": 1}}, "search": "The learned potential PET-MAD began 18 scans and 40 guesses with the bonds half made, tried tops in 176 further arrangements of the spectators, and refined the lowest. DFT tried 1 of its lowest paths, and a lower one may exist. Moves between sites, of the spectators too, are taken to be faster than the step.", "known_errors": ["Against 15 barriers of small molecules on Ru, Rh, Ir and NiAl, derived from measurements (three are those of functionals that match molecular beams, one of them RPBE), the mean absolute error was 0.41 eV (46% of the mean size) in rev-vdW-DF2, 0.50 (55%) in r²SCAN+rVV10, 0.35 (39%) in optB88-vdW and 0.16 (18%) in RPBE. On average rev-vdW-DF2 put the 7 from the gas 0.56 eV (77%) too low, the 5 splittings on the surface 0.29 eV (31%) too low and the 3 recombinations 0.28 eV (22%) too high. In rev-vdW-DF2, 29 differences between them of over 0.2 eV (0.87 on average) were 58% off, and 86% had the right sign. So rev-vdW-DF2 missed our pass mark (0.2 eV and 25%, with differences under 50% off and 85% right in sign). RPBE met it. Trends between faces are barely tested. No measured case had a halogen, a precursor or a large ligand, or was on Mo or a silicide.", "In all 26 whole reactions that were checked against tabulated enthalpies (of metal halides, carbonyls and RuO₄), all four methods put the way from the gaseous precursor to the film too far uphill, by a mean 1.6 to 1.9 eV a molecule (47% to 57% of the mean size). Their spread doesn't show this error, and how it's shared among the steps is unknown.", "That check is of clean faces. Among spectators only two values were checked, water's binding among O on Ru and CO's barrier to burning among O on Rh (with 0.44 of a layer, against the measured 0.5), and the mean absolute error was 0.18 eV (20% of the mean size) in rev-vdW-DF2, 0.33 (37%) in r²SCAN+rVV10, 0.18 (21%) in optB88-vdW and 0.27 (30%) in RPBE. These are too few for a pass.", "A lower arrangement may exist. A fragment that is no step's reactant has seldom had such a start.", "Of 161 random states and tops on covered faces, a search twice as long from another seed found one lower by over 0.1 eV for 29 (18%), by 1.12 eV at most, and only a higher one for 25. It found one for 1 of the 2 that had none.", "In 14 random cases with no spin in the narrower cells, VASP's r²SCAN+rVV10 gave the saddles' heights over their two ends within 0.008 eV of this program's on average (1.0% of their mean size), and 0.04 eV at worst."], "outcome": "On the lowest proposed path DFT couldn't converge this step's saddle, so the barrier is only an estimate, which may be too high or too low. The top is no stationary point: DFT relaxed it with its reacting coordinates held where PET-MAD's path was highest, and with springs on any other bond within the adsorbate that was about to part. ", "top_above_the_reactants_eV": {"clean": {"rev-vdW-DF2": 0.34, "r²SCAN+rVV10": 0.39, "optB88-vdW": 0.38, "RPBE": 0.87}}, "top_above_the_free_molecule_eV": {"clean": {"rev-vdW-DF2": -0.23, "r²SCAN+rVV10": -0.17, "optB88-vdW": -0.28}}, "in_rev-vdW-DF2": {"apart": {"Ta(CH3)3Cl2*": "it lies clear of the slab"}, "at_the_top": {"bonds_to_the_slab_Å": {"C6–Al(s)": [2.02]}, "own_bonds_Å": {"Ta1–C2": 2.11, "Ta1–C10": 2.1, "Ta1–Cl14": 2.27, "Ta1–Cl15": 2.28}, "bader_charge_e": "not given, as its basins were doubtful", "work_function_eV": {"the_layer_alone": 4.8, "with_it": 4.02}, "moment_of_the_cell_μB": 0.7, "wavenumbers_cm-1": "2 7 17 29 42 56 73 101 108 115 135 145 153 160 180 201 371 386 408 457 460 504 535 543 557 604 666 1126 1153 1162 1334 1344 1348 1354 1387 1395 2891 2894 2913 2963 2966 2975 2982 2997 3026", "to_the_nearest_spectators_Å": ["H13–H(l) 2.24", "H13–H(l) 2.38", "H7–H(l) 2.48"]}}, "notes": ["Ta(CH3)3Cl2* is bound differently on the clean face (Cl to 1 Al), so the two faces' values are of unlike states.", "On the clean face, the reactants are still whole on both sides of the saddle, so it only changes how they're bound. ", "In RPBE the reactant lies above the free molecule at this structure, so barriers and rates from that state mean little there."], "run_times": ["a search for a fragment's layers with the learned potential PET-MAD (172 atoms): 5,309 s on 16 vCPUs (AMD EPYC).", "anneals by molecular dynamics, and relaxations with a learned potential, and not DFT (124 atoms): 147 s on one shared H100.", "relaxations with a learned potential, and not DFT (124 atoms): 4 s on one shared H100.", "rev-vdW-DF2 relaxation of a slab in our DFT code, 5 runs (124 atoms): 135 to 357 s each on 16 vCPUs (AMD EPYC).", "rev-vdW-DF2 single point on a slab in our DFT code, with a search for lower electronic states, 3 runs (124 atoms): 40 to 398 s each on 16 vCPUs (AMD EPYC).", "a search for a fragment's poses with the learned potential PET-MAD (99 atoms): 643 s on 16 vCPUs (AMD EPYC).", "a search for a step's saddles with the learned potential PET-MAD, 2 runs (99 to 139 atoms): 2,497 to 4,993 s each on 16 vCPUs (AMD EPYC).", "a search for a fragment's poses among spectators with the learned potential PET-MAD (139 atoms): 609 s on 16 vCPUs (Intel Xeon).", "rev-vdW-DF2 search for a saddle and its ends in our DFT code, with the learned potential PET-MAD choosing the steps (139 atoms): 5,372 s on 16 vCPUs (Intel Xeon).", "r²SCAN+rVV10 single point on a slab in our DFT code, with a search for lower electronic states (124 atoms): 282 s on 16 vCPUs (Intel Xeon).", "optB88-vdW single point on a slab in our DFT code, with a search for lower electronic states (124 atoms): 262 s on 16 vCPUs (Intel Xeon).", "RPBE single point on a slab in our DFT code, with a search for lower electronic states (124 atoms): 87 s on 16 vCPUs (AMD EPYC).", "rev-vdW-DF2 single point on a slab in our DFT code, with a search for lower electronic states (139 atoms): 211 s on 32 vCPUs (AMD EPYC).", "r²SCAN+rVV10 single point on a slab in our DFT code, with a search for lower electronic states (139 atoms): 1,100 s on 32 vCPUs (Intel Xeon).", "optB88-vdW single point on a slab in our DFT code, with a search for lower electronic states (139 atoms): 217 s on 32 vCPUs (AMD EPYC).", "RPBE single point on a slab in our DFT code, with a search for lower electronic states (139 atoms): 314 s on 32 vCPUs (Intel Xeon).", "rev-vdW-DF2 force constants of an adsorbate by finite differences in our DFT code, 3 runs (139 atoms): 1,053 to 2,862 s each on 16 vCPUs (AMD EPYC, Intel Xeon)."]}